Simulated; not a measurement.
{"formula": "CsBi2", "space_group": "Fd-3m", "property": "sound speeds, the Debye temperature, and rough estimates of the thermal conductivity", "method": {"name": "Christoffel's equation for sound, starting from the crystal as relaxed in AM05", "program": "VASP 6.6.1", "run_in": "AM05", "by_quantity": ["Debye temperature, longitudinal speed of sound, transverse speed of sound: AM05, from the elastic constants"], "in_general": "The elastic constants, from strained cells in the ground state's own method, give the speeds and the Debye temperature. Cahill's model gives the conductivity of a glass, and Slack's formula a rough one for the crystal, with no scattering calculated and the anharmonicity guessed from Poisson's ratio. In our test on 51 measured crystals, with r²SCAN's elastic constants, Slack's was typically off by a factor of 2.6, either way. The ground state's own program gives the stresses. Our own scripts fit the elastic constants to them, and apply the published formulas."}, "values": {"longitudinal_sound_speed_of_a_polycrystal_in_km/s": 2.38, "shear_sound_speed_of_a_polycrystal_in_km/s": 1.21, "Debye_mean_of_the_sound_speeds_in_km/s": 1.35, "highest_sound_speed_in_any_direction_in_km/s": 2.45, "lowest_sound_speed_in_any_direction_in_km/s": 1.15, "acoustic_impedance_of_a_polycrystal_in_MRayl": 19.4, "Debye_temperature_from_the_elastic_constants_in_K": 120, "least_lattice_thermal_conductivity_at_300_K_by_Cahill's_model_in_W/(m_K)": 0.24, "lattice_thermal_conductivity_at_300_K_by_Slack's_formula_in_W/(m_K)": null}, "structure": {"origin_choice": 2, "cell": {"a": 9.652}, "sites": [["Cs", "8a", 0.125, 0.125, 0.125], ["Bi", "16d", 0.5, 0.5, 0.5]], "relaxed_in": "AM05", "starting_structure": "a calculated one from the Materials Project"}, "notes_on_the_results": {"notes": ["Sound, from the elastic constants by VASP's AM05: in a polycrystal 2.38 km/s lengthwise and 1.21 in shear, from a bulk modulus of 30.1 GPa, a shear modulus of 11.9 GPa and a density of 8.14 g/cm³. Its acoustic impedance is 19.4 MRayl.", "The three waves' speeds in km/s are 2.45, 1.15 and 1.15 along a. Over all directions they range from 1.15 to 2.45.", "Debye temperature: 120 K, from a mean speed of 1.35 km/s, which is over the single crystal's directions and weights the slowest waves most.", "Cahill's model gives 0.24 W/(m K) at 300 K for the conductivity that its lattice would have as a glass, which is roughly the least that it could have.", "In AM05 it is a metal, whose electrons carry and scatter heat, so Slack's estimate is left out."]}, "run_times": {"this_calculation": ["The learned potential PET-OMat, finite-difference Hessian to precondition DFT's relaxation, 2 runs (6 atoms): 9 s each on 4 vCPUs (AMD EPYC).", "VASP, AM05 relaxation in a fixed cell for the elastic constants, 2 runs (6 atoms, 10×10×10 k-mesh): 6.1 min (2 steps) and 8.1 min (3 steps) on 16 vCPUs (AMD EPYC).", "Together these used 3.8 vCPU-hours."]}}